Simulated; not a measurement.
{"material": "amorphous Al₅₁Si₄₉ oxide", "family": "silicate glasses and oxynitrides", "design": {"base": "Al", "second": "Si", "second_percent": 49, "third": null, "third_percent": 0, "fourth": null, "fourth_percent": 0, "nitrogen": 0}, "nominal_atomic_percent": {"Al": 18.58, "O": 63.57, "Si": 17.85}, "method": "One cell of this glass, which learned potentials quenched from the melt and DFT then relaxed. One cell's values scatter about the glass's. Springs kept the hot anions from pairing. So fast a quench leaves more disorder than a real glass has, and the composition may really crystallise or unmix. VASP then calculated the cells in r²SCAN+rVV10 at one k-point, without spin. A cell counts as relaxed if no force is over 0.15 eV/Å. A learned potential proposes how the ions follow a strain or a field, and directions in which it slides are pinned. That can leave one cell's modulus a fifth too high. The moduli are Voigt's averages, an upper bound. Neighbours are counted within 1.32 times the cation's usual distance to its three nearest anions, and their means are over the cations. The mean bond length averages each kind of bond's median. The formation energy is from the elements' crystals and molecules, whose runs had their own cutoff and k-meshes, with no correction. The electrons' responses are plain r²SCAN's. The spectrum is of independent electrons on a finer mesh, with the empty bands raised by HSE06's shift. Tauc's line is fitted where α is 30,000 to 200,000 per cm, and no gap is given where it ends well below the cells' lowest transitions. The index is at 633 nm, from ε∞ in a finite field, with that spectrum's dispersion.", "check_against_measurements": {"summary": "Against measurements on dense films and bulk glasses of oxides and oxynitrides, this method's mean error, and its root-mean-square error in a change, were: density 1% low and 5% (45 cases); Young's modulus 18% low and 21% (29 cases); index 1% high and 3% (34 cases); dielectric constant κ 3% low and 37% (76 cases); Tauc gap 13% low and 23% (31 cases, and 1 with no value). Over amorphous materials of all sorts, they were 1% high and 2% for 50 bond lengths, and 1% high and 13% for 53 coordination numbers. No formation energy or thermal conductivity was compared.", "properties": {"density": {"bar": "met", "least_change_taken_as_resolved": "12%"}, "Young's modulus": {"bar": "missed, with an error in a change of 21% (23% among films), against a bar of 11% and 64% for predicting no change", "least_change_taken_as_resolved": "26%"}, "refractive index": {"bar": "missed, with an error in a change of 4.1% among films, against a bar of 3.5% and 19% for predicting no change", "least_change_taken_as_resolved": "7%"}, "dielectric constant κ": {"bar": "missed, with an error in a change of 37% (45% among films), against a bar of 15% and 90% for predicting no change", "least_change_taken_as_resolved": "45%"}, "Tauc gap": {"bar": "missed, with an error in a change of 23%, against a bar of 9% and 39% for predicting no change", "least_change_taken_as_resolved": "26%"}, "mean bond length": {"bar": "missed, with an error in a change of 2.7% among films, against a bar of 2% and 22% for predicting no change", "least_change_taken_as_resolved": "4%"}, "mean coordination number": {"bar": "missed, with an error in a change of 13% (15% among films), against a bar of 10% and 69% for predicting no change", "least_change_taken_as_resolved": "17%"}}}, "atoms_in_the_cell": {"Al": 18, "O": 61, "Si": 17}, "density_g_per_cm3": 2.777, "youngs_modulus_gpa": 93.703, "mean_coordination": 4.229, "mean_bond_length_angstrom": 1.725, "formation_energy_ev_per_atom": -3.044, "static_dielectric_constant": 6.348, "refractive_index": 1.591, "tauc_gap_ev": 6.276, "bulk_modulus_gpa": 58.944, "shear_modulus_gpa": 37.935, "electronic_dielectric_constant": 2.5, "hse06_gap_between_levels_at_gamma_ev": 5.946, "failures": [], "structure_from_the_learned_potential": {"cubic_cell_side_angstrom": 10.526, "positions_angstrom": {"Al": [[7.163, 1.313, 2.676], [0.377, 9.692, 1.28], [0.498, 9.596, 8.897], [10.401, 7.06, 6.601], [3.428, 5.37, 9.419], [8.327, 5.569, 3.059], [1.263, 4.221, 6.994], [3.694, 10.461, 8.304], [5.189, 7.318, 6.293], [2.915, 8.316, 0.158], [6.935, 1.318, 7.986], [7.854, 9.074, 1.477], [2.202, 6.903, 7.861], [3.394, 5.561, 5.455], [8.886, 5.124, 8.704], [10.084, 3.928, 1.021], [4.225, 2.603, 6.547], [4.79, 1.748, 3.965]], "O": [[5.635, 0.04, 8.466], [1.853, 0.235, 8.768], [8.328, 2.088, 3.606], [7.774, 0.994, 9.434], [3.281, 9.553, 6.881], [6.978, 4.829, 3.769], [1.037, 5.855, 6.184], [1.615, 2.752, 9.672], [3.281, 6.348, 3.927], [1.132, 2.455, 7.144], [3.027, 3.962, 6.146], [3.125, 7.111, 9.417], [1.248, 7.875, 3.642], [9.228, 2.553, 0.468], [9.502, 4.212, 2.708], [7.205, 8.787, 3.057], [8.098, 10.105, 5.299], [9.337, 6.787, 3.752], [0.736, 7.923, 7.944], [10.176, 10.307, 7.432], [5.271, 5.632, 5.582], [3.422, 2.081, 0.807], [9.992, 8.456, 5.514], [3.276, 4.593, 0.378], [3.482, 1.747, 7.994], [8.173, 8.898, 7.587], [1.17, 3.631, 1.462], [9.174, 8.101, 0.704], [2.001, 5.164, 8.364], [5.685, 2.344, 2.385], [5.931, 8.596, 5.383], [0.477, 2.075, 3.509], [9.854, 9.284, 2.733], [6.123, 0.414, 3.844], [3.205, 7.998, 1.821], [9.802, 4.074, 7.64], [1.757, 0.218, 4.825], [6.159, 7.222, 7.704], [9.756, 3.482, 5.259], [3.544, 9.017, 4.278], [1.243, 8.832, 10.485], [4.029, 9.513, 9.867], [5.346, 3.103, 5.076], [8.869, 6.458, 7.29], [7.775, 6.039, 1.491], [9.715, 5.357, 10.405], [5.751, 2.653, 7.727], [4.866, 4.904, 8.605], [7.478, 4.27, 6.247], [1.532, 0.164, 2.092], [8.07, 0.39, 1.434], [8.209, 1.86, 6.905], [10.058, 0.019, 10.374], [5.695, 3.103, 10.372], [5.529, 0.619, 0.627], [3.477, 6.927, 6.636], [7.49, 4.174, 8.946], [3.17, 1.835, 3.356], [7.962, 6.726, 9.424], [6.67, 8.927, 0.106], [4.191, 0.978, 5.546]], "Si": [[1.749, 1.076, 3.397], [5.011, 2.121, 0.894], [8.779, 3.315, 6.552], [6.314, 4.454, 5.141], [6.8, 9.516, 4.424], [8.687, 6.627, 0.355], [9.125, 9.636, 6.457], [8.823, 1.076, 0.078], [7.679, 7.431, 7.966], [9.677, 2.901, 3.756], [2.372, 3.285, 0.502], [10.205, 8.123, 3.795], [1.866, 1.831, 8.384], [2.862, 7.796, 3.377], [5.951, 3.804, 8.934], [5.629, 9.971, 10.052], [3.166, 10.158, 5.393]]}}, "structure_relaxed_by_dft": {"cubic_cell_side_angstrom": 10.506, "positions_angstrom": {"Al": [[7.148, 1.317, 2.682], [0.363, 9.654, 1.269], [0.493, 9.574, 8.88], [10.372, 7.041, 6.568], [3.419, 5.362, 9.401], [8.31, 5.567, 3.052], [1.257, 4.21, 6.982], [3.685, 10.439, 8.294], [5.172, 7.305, 6.304], [2.911, 8.3, 0.155], [6.926, 1.298, 7.956], [7.847, 9.058, 1.485], [2.187, 6.889, 7.84], [3.384, 5.546, 5.446], [8.873, 5.126, 8.692], [10.071, 3.927, 1.022], [4.218, 2.599, 6.538], [4.774, 1.744, 3.959]], "O": [[5.626, 0.033, 8.438], [1.853, 0.228, 8.76], [8.301, 2.1, 3.619], [7.75, 0.993, 9.417], [3.264, 9.529, 6.872], [6.957, 4.832, 3.754], [1.039, 5.842, 6.167], [1.598, 2.746, 9.661], [3.275, 6.319, 3.913], [1.122, 2.444, 7.127], [3.02, 3.951, 6.138], [3.116, 7.1, 9.392], [1.246, 7.859, 3.624], [9.212, 2.556, 0.468], [9.481, 4.214, 2.705], [7.176, 8.76, 3.053], [8.081, 10.093, 5.281], [9.312, 6.782, 3.767], [0.72, 7.901, 7.921], [10.166, 10.304, 7.423], [5.265, 5.625, 5.589], [3.412, 2.071, 0.8], [9.982, 8.458, 5.502], [3.274, 4.587, 0.381], [3.478, 1.748, 7.986], [8.159, 8.897, 7.566], [1.173, 3.632, 1.48], [9.189, 8.106, 0.71], [1.989, 5.153, 8.353], [5.672, 2.339, 2.383], [5.915, 8.583, 5.396], [0.46, 2.053, 3.482], [9.819, 9.285, 2.737], [6.104, 0.415, 3.845], [3.218, 7.975, 1.808], [9.791, 4.072, 7.634], [1.737, 0.209, 4.821], [6.135, 7.218, 7.722], [9.766, 3.482, 5.253], [3.538, 8.999, 4.263], [1.239, 8.805, 10.456], [4.027, 9.486, 9.848], [5.332, 3.098, 5.063], [8.837, 6.447, 7.249], [7.768, 6.054, 1.486], [9.713, 5.35, 10.39], [5.751, 2.638, 7.701], [4.839, 4.877, 8.569], [7.474, 4.255, 6.227], [1.527, 0.138, 2.082], [8.051, 0.395, 1.439], [8.212, 1.843, 6.889], [10.034, 0.017, 10.35], [5.692, 3.081, 10.344], [5.519, 0.606, 0.626], [3.463, 6.914, 6.619], [7.47, 4.193, 8.93], [3.156, 1.821, 3.349], [7.995, 6.74, 9.401], [6.68, 8.904, 0.104], [4.178, 0.975, 5.54]], "Si": [[1.736, 1.057, 3.384], [5.001, 2.109, 0.891], [8.778, 3.306, 6.54], [6.301, 4.447, 5.129], [6.777, 9.495, 4.422], [8.698, 6.629, 0.358], [9.117, 9.64, 6.44], [8.803, 1.078, 0.079], [7.665, 7.429, 7.947], [9.66, 2.904, 3.749], [2.366, 3.281, 0.509], [10.187, 8.12, 3.792], [1.858, 1.823, 8.373], [2.864, 7.77, 3.363], [5.939, 3.792, 8.909], [5.629, 9.942, 10.027], [3.154, 10.134, 5.383]]}}, "run_times": ["melt and quench on the learned potential PET-MAD-S 1.6, 2 runs (99 atoms): 3,460 to 3,721 s each on 4 vCPUs (Intel Xeon).", "r²SCAN+rVV10 relaxation in VASP, 6 runs (96 to 99 atoms): 230 to 810 s each on 16 vCPUs (AMD EPYC, Intel Xeon).", "r²SCAN response to a field in VASP, 4 runs (96 to 99 atoms): 563 to 1,043 s each on 16 vCPUs (AMD EPYC, Intel Xeon).", "r²SCAN+rVV10 force constants in VASP, 4 runs (96 to 99 atoms): 433 to 552 s each on 16 vCPUs (AMD EPYC, Intel Xeon).", "r²SCAN+rVV10 elastic constants in VASP, 6 runs (96 to 99 atoms): 531 to 950 s each on 16 vCPUs (AMD EPYC, Intel Xeon).", "HSE06 levels in VASP, 4 runs (96 to 99 atoms): 93 to 117 s each on 16 vCPUs (AMD EPYC, Intel Xeon).", "r²SCAN optical spectrum in VASP, 4 runs (96 to 99 atoms): 354 to 503 s each on 16 vCPUs (AMD EPYC, Intel Xeon).", "melt and quench on the learned potential PET-MAD-S 1.6 (with VASP's single points, to correct its pressure), 4 runs (96 atoms): 4,427 to 5,344 s each on 4 vCPUs (AMD EPYC, Intel Xeon)."]}